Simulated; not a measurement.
{"formula": "KPbCr2F9", "space_group": "Pnma", "property": "magnetic ground state among collinear orders", "method": {"name": "r²SCAN+U (U = 1 eV on Cr)", "program": "dft", "known_error": "On oxides and halides with a U in our tests, it told rightly whether a magnet has a net moment or is an antiferromagnet in 158 of 184, missed measured ordered moments by 0.3 μB on average, and gave an order to 10 of 11 that really have none. Its competing phases and elements may have used any of our builds. Put on one zero, their energies agreed within 0.13 meV per atom in nine of ten, but about one magnetic run in fifty ended in another state."}, "notes": ["The moments are spins alone, and a site's is that within a sphere whose radius is about 0.4 of its atom's shortest bond.", "A label such as Cr1 counts that element's sites, in the structure's order.", "The values with spin–orbit coupling rest on a further run, with no atom moved and the spins started along c. All the others leave it out.", "In our tests on five chlorides and bromides, the gap in r²SCAN with a U was up to 1.5 eV too narrow. We have tested no fluoride, whose gap may be several eV too narrow."], "caution": "Some of these results are doubtful; see the notes after them.", "structure": {"cell": {"a": 9.811, "b": 5.403, "c": 13.956}, "sites": [["K", "4c", 0.2324, 0.25, 0.2026], ["Pb", "4c", 0.4449, 0.25, 0.8902], ["Cr", "4c", 0.0667, 0.25, 0.843], ["Cr", "4c", 0.268, 0.25, 0.4934], ["F", "4c", 0.1486, 0.25, 0.3881], ["F", "4c", 0.2437, 0.25, 0.7899], ["F", "4c", 0.3833, 0.25, 0.606], ["F", "8d", 0.0148, 0.0121, 0.751], ["F", "8d", 0.1207, 0.0018, 0.935], ["F", "8d", 0.1548, 0.0083, 0.5517]], "relaxed_in": "r²SCAN+U (U = 1 eV on Cr)", "starting_structure": "a measured one from the Crystallography Open Database"}, "values": {"magnetic_order": "ferrimagnetic", "kind_of_order_is_decided_in_this_method": true, "net_moment_μB_per_formula_unit": 0.0, "site_moments_μB": {"Cr1": 2.38, "Cr2": -2.37}, "with_spin_orbit": {"sizes_of_spin_moments_μB": {"Cr": 2.38}}, "without_it_on_the_same_k_points": {"sizes_of_spin_moments_μB": {"Cr": 2.38}}, "list_of_orders": [{"order": "the ground state's order (spins opposed in all of the Cr1–Cr2 pairs at 3.71 Å, all at 3.78 Å and all at 5.27 Å)", "energy_meV_per_magnetic_atom": -12.5}, {"order": "spins opposed in all of the Cr1–Cr2 pairs at 3.71 Å, all at 3.78 Å and none at 5.27 Å", "energy_meV_per_magnetic_atom": -12.5}, {"order": "spins opposed in all of the Cr1–Cr2 pairs at 3.71 Å, all at 3.78 Å and half at 5.27 Å", "energy_meV_per_magnetic_atom": -12.5}, {"order": "spins opposed in half of the Cr1–Cr2 pairs at 3.71 Å, all at 3.78 Å and half at 5.27 Å", "energy_meV_per_magnetic_atom": -11.6}, {"order": "parallel spins", "energy_meV_per_magnetic_atom": 0}]}, "ground_state": {"method": "r²SCAN+U", "program": "dft", "energy_above_hull_meV_per_atom": 0}, "notes_on_the_results": {"notes": ["By their coarse meshes of k-points, the list's energies can be several meV off.", "Its opposed Cr moments are equal, as in an antiferromagnet, and it counts as ferrimagnetic only because no symmetry relates their sites. Spins are opposed in all of the Cr1–Cr2 pairs at 3.71 Å and in all at 3.79 Å. The pairs that F bridges at over 140° are Cr–F–Cr at 3.71 Å (147°) and 3.79 Å (158°), all opposed.", "This is the lowest state found from 50 collinear starts. The list's distances and energies, per Cr, are from rougher runs with fewer k-points, on the structure relaxed from parallel spins. With the two compared states relaxed and with the full k-points, this state lies 13.5 meV per Cr below parallel spins. The list leaves out further states, from −10.7 up."]}}